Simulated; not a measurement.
{"formula": "Ti6Si2B", "space_group": "P-62m", "property": "phonon-limited electrical resistivity", "method": {"name": "Harmonic phonons and their coupling to the electrons by linear response in r²SCAN, without spin–orbit coupling, and then the Boltzmann equation, whose result our own script scales to the converged plasma energy", "program": "dft", "known_error": "In our tests it gave 0.35 to 1.6 times the measured resistivities of 37 compounds, and typically 0.85 times."}, "notes": ["The mesh of phonons stands for a supercell 13 Å wide. The electrons' smearing of 0.4 eV, with which the phonons were calculated, can hide a weak charge-density wave. For the sums over the Fermi surface, the phonons and their coupling were interpolated onto a much denser mesh.", "The resistivity that is given without an axis is the inverse of the conductivity's mean over directions, the mean free path is a mean too, and the plasma energy a root mean square.", "The mean free path isn't scaled to the converged plasma energy, and its convergence with the mesh for the Fermi surface wasn't checked. With an eighth of the points on the mesh for the Fermi surface, the resistivity comes out within 1%, and the wire's differs by under 1%. The full mesh's density of states is within 3% of the converged one. The phonons' own mesh wasn't refined.", "In our tests on 20 superconductors, λ in r²SCAN was typically 1.5 times the value inferred from experiment."], "caution": "Some of these results are doubtful; see the notes after them.", "values": {"resistivity_300K_microohm_cm": 28, "resistivity_by_axis_300K_microohm_cm": {"a": 65, "c": 13}, "resistivity_rise_300K_percent_per_K": 0.41, "resistivity_77K_microohm_cm": 2.3, "resistivity_of_8nm_wire_along_best_of_three_axes_300K_microohm_cm": 19, "current_weighted_mean_free_path_300K_nm": 6.6, "drude_lifetime_300K_fs": 20, "electronic_thermal_conductivity_by_wiedemann_franz_300K_W_per_m_K": 26, "plasma_energy_eV": 3.0, "plasma_energy_by_axis_eV": {"a": 1.9, "c": 4.5}, "root_mean_square_fermi_speed_1e6_m_per_s": 0.32, "states_of_both_spins_at_fermi_level_per_eV_per_atom": 0.49, "electron_phonon_coupling_lambda": 0.2, "transport_electron_phonon_coupling": 0.24, "phonon_energy_below_which_half_of_the_transport_coupling_lies_meV": 28, "phonon_energy_below_which_half_of_the_resistivity_at_77K_lies_meV": 22}, "structure": {"cell": {"a": 6.771, "c": 3.305}, "sites": [["Ti", "3f", 0.2386, 0, 0], ["Ti", "3g", 0.5998, 0, 0.5], ["Si", "2c", "1/3", "2/3", 0], ["B", "1b", 0, 0, 0.5]], "relaxed_in": "r²SCAN", "starting_structure": "a measured one from the Crystallography Open Database"}, "ground_state": {"method": "r²SCAN", "program": "dft", "energy_above_hull_meV_per_atom": 0, "magnetic_order": "none"}, "notes_on_the_results": {"notes": ["The density of states is averaged over much less than 0.1 eV, and a mean over that range differs from it.", "In μΩ cm, the resistivity is 1207 times the transport coupling, λ_tr, over the square of the plasma energy in eV, times 0.88 for how fully 300 K excites the phonons, and times 0.99 for the rest: the current favours the states that scatter least, and the bands change within kT of the Fermi level. The rise with temperature and the value at 77 K are by Ziman's formula, which at 77 K lay 10 to 80% above the full Boltzmann equation in our tests.", "The wire is a square one along c, the best of three directions at right angles, whose walls scatter every electron diffusely. Wires in other directions may differ: in our two tests on cubic metals, they gave up to 7% more in NiAl, and about twice as much in ReO₃."]}, "run_times": {"this_property": ["r²SCAN single point (9 atoms, 112 k-points): 7 s on 4 vCPUs (AMD EPYC).", "r²SCAN single point (9 atoms, 960 k-points): 4 s on 16 vCPUs (AMD EPYC).", "r²SCAN relaxation (9 atoms, 396 k-points, 3 steps): 11 s on 4 vCPUs (Intel Xeon 6975P-C).", "r²SCAN DFPT electron–phonon coupling with its ground state, Boltzmann resistivity and Eliashberg equations (9 atoms, 432 k-points, 16-point q-mesh, 5,488-point fine k- and q-mesh): 6.3 min on 60 vCPUs (Intel Xeon).", "Together these used 6.4 vCPU-hours."]}}